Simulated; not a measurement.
{"formula": "C10H16BrCuN4S2", "space_group": "C2/c", "property": "refractive index and optical absorption", "method": {"name": "r²SCAN+rVV10 by independent particles, moved to HSE06's gap, without excitons, local fields, phonons or spin–orbit coupling", "program": "dft", "known_error": "In our tests on three crystals of molecules or rare-gas atoms the refractive index was 6 to 9% too high, partly because their relaxed cells are denser than the measured ones."}, "notes": ["Local fields, which are strong in a molecule or a molecular ion, would lower the index most along its bonds, and can halve the birefringence.", "The onsets rest on HSE06's gap, which is too narrow in such crystals, and leave out excitons, which lower a real edge and so take back much of that error, or reverse it. In our two tests, that gap lay 0.3 and 0.4 eV above the measured edge of absorption.", "The remaining notes are on the crystal's structure and ground state.", "r²SCAN binds monovalent Cu in halides too weakly against divalent Cu and the metal, by 0.3 to 0.5 eV for each Cu atom in our tests against measurement. So it makes the real CuCl, CuBr and CuI unstable, and halides with less Cu too stable.", "r²SCAN+rVV10 puts Cu's and Ag's filled d levels too high, so such a compound's gap is typically 0.6 to 1.1 eV too narrow, and can close."], "structure": {"cell": {"a": 10.157, "b": 9.553, "c": 15.527, "beta": 101.83}, "sites": [["N", "8f", 0.0696, 0.1869, 0.0023], ["N", "8f", 0.2282, 0.1425, 0.1152], ["H", "8f", 0.0248, 0.3611, 0.5662], ["H", "8f", 0.0674, 0.1934, 0.6159], ["H", "8f", 0.1052, 0.4263, 0.7962], ["H", "8f", 0.1182, 0.0299, 0.9147], ["H", "8f", 0.1323, 0.2465, 0.5229], ["H", "8f", 0.1422, 0.2435, 0.788], ["H", "8f", 0.178, 0.4723, 0.4392], ["H", "8f", 0.2414, 0.3736, 0.7481], ["Cu", "4e", 0, 0.2583, 0.25], ["C", "8f", 0.0457, 0.2515, 0.5543], ["C", "8f", 0.1219, 0.2277, 0.086], ["C", "8f", 0.143, 0.0765, 0.9794], ["C", "8f", 0.1844, 0.3488, 0.7985], ["C", "8f", 0.242, 0.0487, 0.0503], ["S", "8f", 0.0677, 0.3629, 0.1416], ["Br", "4e", 0, 1.0079, 0.25]], "relaxed_in": "r²SCAN+rVV10", "starting_structure": "a measured one from the Crystallography Open Database"}, "values": {"refractive_index_at_long_wavelengths": 1.77, "electronic_permittivity": 3.13, "refractive_index_at_589_nm": 1.81, "refractive_index_at_589_nm_by_polarisation": {"nearly perpendicular to the bc plane": 1.75, "along b": 1.8, "at 8° from c": 1.89}, "birefringence_at_long_wavelengths": 0.116, "birefringence_at_589_nm": 0.143, "abbe_number": 23, "onset_of_direct_absorption_at_1_per_μm_eV": 4.22, "onset_above_band_gap_eV": 0.0, "onset_of_direct_absorption_at_10_per_μm_eV": 4.23, "direct_absorption_at_589_nm_per_μm": 0, "efficiency_of_an_ideal_solar_cell_0.5_μm_thick_by_direct_absorption_percent": 0.0}, "ground_state": {"method": "r²SCAN+rVV10", "program": "dft", "energy_above_hull_meV_per_atom": 185, "magnetic_order": "none"}, "notes_on_the_results": {"notes": ["Every transition is moved up by 1.09 eV, which makes the least direct gap 4.22 eV, as in HSE06. That is also its band gap.", "The transition across r²SCAN+rVV10's least direct gap, at Γ, is allowed: its Kane energy 2|p|²/m is 1.21 eV, as a mean over polarisations.", "Some polarisation reaches 1 per μm at 4.22 eV, and at 4.58 eV all of them do, a spread of 0.36 eV. The first polarisation lies at 26° from c and the last at 37° from a, 89° apart.", "Up to 11 eV, the mean ε₂, smoothed by 0.1 eV, has 5 peaks, of which the lowest in energy and the most prominent are 2.5 at 4.4 eV, 3.0 at 6.0 eV, 3.0 at 7.5 eV and 2.7 at 8.2 eV."]}, "run_times": {"this_property": ["HSE06 single point with band energies (68 atoms, 9 k-points, bands at 6 k-points): 40 s on 16 vCPUs (AMD EPYC).", "r²SCAN+rVV10 single point with independent-particle optics (68 atoms, 24 k-points, 12-point k-mesh for the optics, 286 bands, k·p interpolation between the k-points): 41 s on 16 vCPUs (AMD EPYC).", "r²SCAN+rVV10 single point with independent-particle optics (68 atoms, 24 k-points, 1 k-point for the optics, 98 empty bands): 29 s on 16 vCPUs (AMD EPYC).", "Together these used 29 vCPU-minutes."]}}